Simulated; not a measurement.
{"title": "C₃H₈(g) → CH(CH₃)₂* + H*, at two bonded surface atoms (bare In and bare N) on InN(10-10)", "sort": "dissociative adsorption", "process": "epitaxy on InN from the vapour, or its doping, pretreatment or contamination", "equation": "C₃H₈(g) → CH(CH₃)₂* + H*", "surface": "InN(10-10): the unreconstructed m-plane. It is clean. The site is two bonded surface atoms (In and N), which are bare. In the equation, * marks a group on the surface.", "molecules": ["propane"], "series": [{"series": "dissociative adsorption, as the crystal changes (reaction: C₃H₈(g) → CH(CH₃)₂* + H*; face: (10-10); cover of the other sites: none; site: two bonded surface atoms)", "what_changes": "the crystal", "here": "InN, at two bonded surface atoms (bare In and bare N)"}, {"series": "dissociative adsorption, as the reaction changes (crystal: InN; face: (10-10); cover of the other sites: none; at two bonded surface atoms (bare In and bare N))", "what_changes": "the reaction", "here": "C₃H₈(g) → CH(CH₃)₂* + H*"}, {"series": "dissociative adsorption, as the face changes (reaction: C₃H₈(g) → CH(CH₃)₂* + H*; crystal: InN; cover of the other sites: none)", "what_changes": "the face", "here": "(10-10), at two bonded surface atoms (bare In and bare N)"}, {"series": "dissociative adsorption, as the site changes (reaction: C₃H₈(g) → CH(CH₃)₂* + H*; crystal: InN; face: (10-10); cover of the other sites: none)", "what_changes": "the site", "here": "at two bonded surface atoms (bare In and bare N)"}], "method": {"slab": "The slab has 6 atomic layers, and was built at the bulk's r²SCAN+rVV10 lattice constants. Its lowest two layers are held, as is the underside's ending of H. The top's reconstruction and cover were chosen, and weren't tested against others. For this record DFT relaxed all but the 48 held atoms of the slab's 112 (In₄₈N₄₈H₁₆), in a periodic cell of 14.15 by 11.41 Å at 90° (1.61 nm²) that is 27.5 Å high.", "dft": "Plane-wave PAW DFT in our DFT code, with a cutoff of 510 eV (around which the plane waves fade out), a 2×2 mesh of k-points shifted from Γ by 0.5 and 0.5 of a step, Gaussian smearing of 0.02 eV and a dipole correction. Each gas is one molecule in a box, at the same cutoff. Structures were converged on r²SCAN+rVV10's own forces, to 0.03 eV/Å unless a doubt says otherwise, by our optimiser, in which a learned potential only chooses the next point. Each energy is then a single point with a search for lower electronic states, magnetic ones included. The values in HSE06-D3(BJ), rev-vdW-DF2 and RPBE are such single points on r²SCAN+rVV10's structures, and not those methods' own minima or saddles. RPBE has no dispersion term, so can put a state that dispersion binds, as it does a large adsorbed molecule, far too high.", "search": "Paths were searched with the potential PET-MAD (PET-MAD-S 1.6, learned from r²SCAN without spin), with D3(BJ) added. From 2 choices of reacting atoms it relaxed 314 poses with the bonds half made, tried to climb from 32 of them to saddles, and drove the bonds from 30 other starts, and found 45 paths, repeats included. The choices were of these sorts: CH(CH₃)₂ goes to the In atom and H to the N atom; CH(CH₃)₂ goes to the N atom and H to the In atom. 4 of the lowest paths were then tried in DFT. A path, or another reaction altogether, may exist.", "zero_point_terms": "They are harmonic, from the vibrations of 17 atoms at and around the reacting bonds, with all the others held. Each is for r²SCAN+rVV10's own states, and needn't suit a method whose value is between others.", "warnings": "The optimiser's points go through the program's interface for dynamics, which can warn of a trajectory's energy whenever the search jumps to an unrelated structure. A real change of electronic state at a given structure shows against its single point, and is then listed as a doubt."}, "known_errors": ["This sort of step missed our check against measurements. Against 3 measured activation energies of hydrides' and HCl's sticking on Si(001) and Ge(001), with zero-point terms added and the lowest of our mechanisms for each, r²SCAN+rVV10 was off by 0.33 eV on average (98% of their mean size), and too low in each. On the same structures the error was 0.26 eV (77%) in HSE06-D3(BJ), 0.21 eV (62%) in rev-vdW-DF2, 0.19 eV (57%) in RPBE. An apparent activation energy of sticking is only a rough measure of the saddle's energy from the gas.", "In 94 random steps of this kind, a second search with two to four times the tries found a path more than 0.1 eV lower, or one with no barrier, in 6, where barriers averaged 1.0 eV. Six slower ones hadn't ended, and neither search can find a mechanism that wasn't among its routes.", "On our structures, mostly of non-metals, VASP's single points repeated 133 of r²SCAN+rVV10's barriers to 0.008 eV on average (1% of their mean size), and 159 reaction energies to 0.012 eV (1%). A finer k-mesh moved such values by under 0.01 eV on average (under 1%), and by 0.17 eV at most.", "Energies are electronic ones, extrapolated to no smearing, with no zero-point, thermal or entropy terms and no spin–orbit coupling. They hold for this slab and coverage, and the slab's size wasn't varied for this case."], "reacting_bonds": {"where_the_product's_search_began": "CH(CH₃)₂ goes to the In atom and H to the N atom", "bonds_to_form": ["C113–In2", "H122–N6"], "bonds_to_break": ["C113–H122"]}, "outcome": "No path for this step was found, so the barrier is unknown. One search ended thus: “The search hadn't ended after 540 DFT calculations.” The product is the lowest that a separate search with the potential found, relaxed by DFT.", "values": [{"quantity": "barrier", "definition": "No path was found.", "eV": null}, {"quantity": "adsorption energy", "definition": "The energy of the adsorbed complex less that of the reactants apart. It's negative where the gas binds, before it reacts. Only places near the reacting sites were searched.", "eV": {"r²SCAN+rVV10": -0.54, "HSE06-D3(BJ)": -0.57, "rev-vdW-DF2": -0.37, "RPBE": 0.28}, "agreement": "The slab's 3 methods with dispersion agree on the sign, and span 0.20 eV, or 37% of r²SCAN+rVV10's value. RPBE, without dispersion, has the opposite sign to r²SCAN+rVV10.", "zero_point_term_to_add_eV": {"r²SCAN+rVV10": 0.02}}, {"quantity": "reaction energy", "definition": "The energy of the surface after the step less that of the reactants apart. It's negative where the step releases energy.", "eV": {"r²SCAN+rVV10": -1.7, "HSE06-D3(BJ)": -1.84, "rev-vdW-DF2": -1.51, "RPBE": -0.86}, "agreement": "The slab's 3 methods with dispersion agree on the sign, and span 0.33 eV, or 19% of r²SCAN+rVV10's value. RPBE, without dispersion, has the same sign as r²SCAN+rVV10.", "zero_point_term_to_add_eV": {"r²SCAN+rVV10": 0.01}}], "states": {"about": "All of these are r²SCAN+rVV10's, unless a key names another method. An atom's number is its place in the cell, and a bonded neighbour is any atom within about 1.3 times the sum of the covalent radii, which at a saddle can be a mere contact. Energies count from the surface before the step, with any arriving gas far away. A slab's gap and edges are those of the whole thin slab at its k-points, surface states and underside included, so they aren't the material's own. Those points omit Γ, so they can overstate even the slab's gap, and serve only to compare states. Where a molecule has no bound empty level, its LUMO is a state of its box. The dipole is the whole cell's, and is positive where its positive end is on top.", "in_order": [{"state": "the surface before the step", "is": "a minimum", "bonded_neighbours_Å": {"In2": "N6 2.04, N23 2.12, N22 2.12", "N6": "In2 2.04, In27 2.11, In26 2.11"}, "bader_charges_e": {"In2": 1.42, "N6": -1.45}, "gap_eV": {"r²SCAN+rVV10": 1.18, "HSE06-D3(BJ)": 1.79}, "band_edges_from_the_vacuum_eV": {"r²SCAN+rVV10": {"highest_filled": -5.41, "lowest_empty": -4.24}, "HSE06-D3(BJ)": {"highest_filled": -5.73, "lowest_empty": -3.94}}, "dipole_e_Å": 0.52}, {"state": "the arriving gas", "is": "a molecule of C₃H₈", "lengths_Å": {"C113–H122": 1.09}, "bonded_neighbours_Å": {"C113": "H122 1.09, H123 1.09, C118 1.52, C114 1.52", "H122": "C113 1.09"}, "bader_charges_e": {"C113": 0.09, "H122": -0.03}, "homo_lumo_gap_eV": {"r²SCAN+rVV10": 7.92, "HSE06-D3(BJ)": 8.3}}, {"state": "the adsorbed complex", "is": "a minimum off the path, the lowest that was found with the gas whole, which may lie at another site", "energy_eV": -0.54, "lengths_Å": {"C113–H122": 1.1, "H116–In1": 2.6, "H121–In2": 2.6}, "bonded_neighbours_Å": {"In1": "N5 2.04, N21 2.12, N22 2.12", "In2": "N6 2.04, N23 2.12, N22 2.12", "C113": "H123 1.09, H122 1.10, C118 1.52, C114 1.52", "H116": "C114 1.10", "H121": "C118 1.10", "H122": "C113 1.10"}, "bader_charges_e": {"In1": 1.47, "In2": 1.47, "C113": 0.07, "H116": -0.01, "H121": -0.01, "H122": -0.02, "sum over the atoms from the gas": -0.01}, "gap_eV": {"r²SCAN+rVV10": 1.19, "HSE06-D3(BJ)": 1.82}, "dipole_e_Å": 0.81}, {"state": "the surface after the step", "is": "a minimum", "energy_eV": -1.7, "lengths_Å": {"C113–In2": 2.19, "H122–N6": 1.02, "C113–H122": 3.34}, "bonded_neighbours_Å": {"In2": "N22 2.18, N23 2.19, N6 2.21, C113 2.19", "N6": "H122 1.02, In26 2.14, In27 2.14, In2 2.21", "C113": "H123 1.10, C114 1.52, C118 1.52, In2 2.19", "H122": "N6 1.02"}, "bader_charges_e": {"In2": 1.44, "N6": -1.42, "C113": -0.25, "H122": 0.33, "sum over the atoms from the gas": -0.02}, "gap_eV": {"r²SCAN+rVV10": 1.22, "HSE06-D3(BJ)": 1.85}, "band_edges_from_the_vacuum_eV": {"r²SCAN+rVV10": {"highest_filled": -5.3, "lowest_empty": -4.08}, "HSE06-D3(BJ)": {"highest_filled": -5.67, "lowest_empty": -3.82}}, "dipole_e_Å": 0.62}]}, "structures": {"about": "Positions in Å of the reacting groups and the atoms that hold them, with the vacuum along +z. The slab is periodic in its plane, so two bonded atoms may be printed a cell apart. The minima and saddles are r²SCAN+rVV10's.", "the surface before the step": "In2 5.31 3.00 14.55; N6 5.31 5.02 14.82; N22 3.54 2.12 13.78; N23 7.08 2.11 13.78; In26 3.54 5.67 13.88; In27 7.08 5.67 13.88", "the surface after the step": "In2 5.31 2.76 14.98; N6 5.31 4.96 14.74; N22 3.58 2.15 13.79; N23 7.04 2.15 13.78; In26 3.50 5.65 13.82; In27 7.12 5.65 13.82; C113 5.43 2.27 17.11; C114 4.35 1.28 17.53; H115 3.34 1.64 17.32; H116 4.48 0.32 17.01; H117 4.40 1.08 18.61; C118 6.83 1.76 17.44; H119 7.60 2.51 17.21; H120 6.93 1.54 18.51; H121 7.07 0.84 16.90; H122 5.31 5.30 15.71; H123 5.26 3.22 17.62"}, "run_times": ["relaxations with the learned potential PET-MAD and D3(BJ) (112 atoms): 45 s on 8 vCPUs (AMD EPYC).", "search for the step's paths with the learned potential PET-MAD and D3(BJ), 2 runs (123 atoms): 2,695 to 6,882 s each on 16 vCPUs (AMD EPYC, Intel Xeon).", "r²SCAN+rVV10 relaxation in our DFT code, with the learned potential PET-MAD choosing the steps, 8 runs (112 to 123 atoms): 90 to 373 s each on 16 vCPUs (AMD EPYC, Intel Xeon).", "r²SCAN+rVV10 single point in our DFT code, with a search for lower electronic states, 8 runs (112 to 123 atoms): 135 to 360 s each on 16 vCPUs (AMD EPYC, AMD EPYC 9755, Intel Xeon, Intel Xeon 6975P-C).", "r²SCAN+rVV10 relaxation of a molecule in our DFT code, with the learned potential PET-MAD choosing the steps (11 atoms): 15 s on 8 vCPUs (AMD EPYC).", "r²SCAN+rVV10 single point of a molecule in our DFT code, with a search for lower electronic states (11 atoms): 20 s on 8 vCPUs (AMD EPYC).", "r²SCAN+rVV10 search for saddles and their ends in our DFT code, with the learned potential PET-MAD choosing the steps, 2 runs (123 atoms): 28,136 to 28,977 s each on 16 vCPUs (Intel Xeon).", "search for the lowest product with the learned potential PET-MAD and D3(BJ) (123 atoms): 465 s on 16 vCPUs (AMD EPYC).", "rev-vdW-DF2 single point of a molecule in our DFT code, with a search for lower electronic states (11 atoms): 13 s on 8 vCPUs (AMD EPYC).", "RPBE single point of a molecule in our DFT code, with a search for lower electronic states (11 atoms): 7 s on 8 vCPUs (AMD EPYC).", "HSE06-D3(BJ) single point of a molecule in our DFT code, with a search for lower electronic states (11 atoms): 15 s on 8 vCPUs (AMD EPYC).", "rev-vdW-DF2 single point in our DFT code, with a search for lower electronic states, 4 runs (112 to 123 atoms): 104 to 283 s each on 16 vCPUs (AMD EPYC, Intel Xeon, Intel Xeon 6975P-C).", "RPBE single point in our DFT code, with a search for lower electronic states, 4 runs (112 to 123 atoms): 97 to 173 s each on 16 vCPUs (AMD EPYC, AMD EPYC 9755, Intel Xeon, Intel Xeon 6975P-C).", "HSE06-D3(BJ) single point in our DFT code, with a search for lower electronic states, 4 runs (112 to 123 atoms): 27 to 37 s each on one H100.", "r²SCAN+rVV10 force constants by finite differences in our DFT code, 4 runs (112 to 123 atoms): 878 to 4,264 s each on 16 vCPUs (AMD EPYC, Intel Xeon, Intel Xeon 6975P-C).", "r²SCAN+rVV10 force constants by finite differences in our DFT code (11 atoms): 126 s on 8 vCPUs (AMD EPYC)."]}